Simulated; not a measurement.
{"formula": "K3AsBr6", "space_group": "P2_1/c", "property": "spin–orbit splittings at the band edges", "method": {"name": "r²SCAN with spin–orbit coupling", "program": "dft", "known_error": "In our tests on 11 semiconductors with no atom heavier than tellurium, r²SCAN's split-off energies were typically 5% under the measured ones (in Carrier and Wei, arXiv:cond-mat/0403409), while its gaps are usually too narrow, and its spin splittings have had only one test against measurement (Sakano et al., arXiv:1205.3005)."}, "notes": ["The bands, and so the gap, were made self-consistent with spin–orbit coupling, with no atom moved.", "The crystal has an inversion, which with time reversal keeps every level twofold, so no band's spins are split.", "Coordinates of k are in the reciprocal axes of the conventional cell.", "The remaining notes are on the crystal's structure and ground state.", "The gap of a halide in r²SCAN+rVV10 is typically 25 to 35% too narrow, by our tests."], "caution": "The crystal's structure or ground state is in some doubt; see the notes after the results.", "values": {"r²SCAN_gap_without_the_coupling_eV": 3.33, "r²SCAN_gap_with_the_coupling_eV": 3.24, "valence_top_at": "zone-boundary point k = (0, 0.5, 0.5)", "conduction_bottom_at": "zone-boundary point k = (0.5, 0, 0)", "valence_spin_splitting_meV": 0, "valence_spin_splitting_coefficient_α_eV_Å": 0, "conduction_spin_splitting_meV": 0, "conduction_spin_splitting_coefficient_α_eV_Å": 0}, "structure": {"cell": {"a": 7.399, "b": 8.17, "c": 13.091, "beta": 123.69}, "sites": [["K", "2a", 0, 0, 0], ["K", "4e", 0.2136, 0.095, 0.7524], ["As", "2d", 0.5, 0, 0.5], ["Br", "4e", 0.1452, 0.1635, 0.4437], ["Br", "4e", 0.2837, 0.717, 0.4354], ["Br", "4e", 0.401, 0.0403, 0.2734]], "relaxed_in": "r²SCAN+rVV10", "starting_structure": "a calculated one from the Alexandria database"}, "ground_state": {"method": "r²SCAN+rVV10", "program": "dft", "energy_above_hull_meV_per_atom": 23, "magnetic_order": "none"}, "notes_on_the_results": {"notes": ["Without the coupling, neither edge is a threefold level that lies clear of the other bands, so no split-off energy is given.", "The remaining notes are on the crystal's structure and ground state.", "Learned potentials relaxed some other structures of this formula and put them higher, and DFT didn't calculate them, so one may still be lower."]}, "run_times": {"this_property": ["r²SCAN single point (20 atoms, 18 k-points): 11 s on 4 vCPUs (AMD EPYC).", "r²SCAN single point (20 atoms, 60 k-points): 11 s on 16 vCPUs (Intel Xeon).", "r²SCAN single point with band energies, 3 runs (20 atoms, 18 k-points): from 6 s (bands at 11 k-points) to 13 s (bands at 70 k-points) on 16 vCPUs (AMD EPYC), summing to 27 s.", "r²SCAN+SOC single point with band energies (20 atoms, 18 k-points, with a search for the band edges over many further k-points): 18 s on 16 vCPUs (AMD EPYC).", "Together these used 16 vCPU-minutes."]}}